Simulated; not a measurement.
{"formula": "La2TiNbN5", "space_group": "Cmc2_1", "property": "elastic stiffness", "method": {"name": "r²SCAN, from the stresses under small strains with the atoms relaxed, at 0 K", "program": "dft", "known_error": "In our tests of r²SCAN on semiconductors and insulators without moments, the bulk modulus was typically 6% from the measured one (167 crystals), and the shear modulus 4%, mostly too high (57)."}, "caution": "Some of these results are doubtful; see the notes after them.", "values": {"bulk_modulus_GPa": null, "shear_modulus_GPa": null, "young_modulus_GPa": null, "poisson_ratio": null, "elastically_stable": null, "elastic_constants_GPa": null, "density_g_per_cm3": 6.46}, "structure": {"cell": {"a": 3.361, "b": 13.988, "c": 10.683}, "sites": [["La", "4a", 0, 0.1056, 0], ["La", "4a", 0, 0.1355, 0.3824], ["Ti", "4a", 0, 0.453, 0.2303], ["Nb", "4a", 0, 0.2195, 0.6668], ["N", "4a", 0, 0.0508, 0.6432], ["N", "4a", 0, 0.2804, 0.0354], ["N", "4a", 0, 0.3157, 0.2888], ["N", "4a", 0, 0.3547, 0.6842], ["N", "4a", 0, 0.4967, 0.8929]], "relaxed_in": "r²SCAN", "starting_structure": "a calculated one from the Alexandria database"}, "ground_state": {"method": "r²SCAN", "program": "dft", "energy_above_hull_meV_per_atom": 43, "magnetic_order": "none"}, "notes_on_the_results": {"notes": ["A strain of about 1% moves atoms by up to 0.23 Å, and that cell ends about 9 meV per atom below the relaxed crystal. So the crystal is unstable, or only a small barrier keeps it from a lower structure, and there are no reliable elastic constants. Atoms of the site Nb move furthest, one of them roughly along a, under the strain ε₃ = +1%, ε₆ = −1.5% (x along a and y in the plane of a and b).", "A linear fit to the stresses all the same gives, in GPa, C₁₁ = 298, C₁₂ = 81.1, C₁₃ = 72.2, C₂₂ = 72.9, C₂₃ = 89.9, C₃₃ = 167, C₄₄ = 86.8, C₅₅ = −51.7, C₆₆ = 48.8 (atoms relaxed under strains of about 1%, x along a and y in the plane of a and b). By those the crystal would be mechanically unstable, but such a fit can't show that it is. These numbers may be far off, and don't count as results.", "That fit includes the lower structure's stress, so its numbers aren't this crystal's.", "The remaining notes are on the crystal's structure and ground state.", "At its size, the gap in r²SCAN is typically 20 to 40% too narrow, by our tests, and can be under half the real one."]}, "run_times": {"this_property": ["r²SCAN relaxation in a fixed cell for the elastic constants, 6 runs (18 atoms, 192 k-points): from 49 s to 89 s (both of those: 9 steps) on 16 vCPUs (AMD EPYC), summing to 6.9 min."]}}